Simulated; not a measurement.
{"formula": "ScAsS3", "space_group": "Pnma", "property": "point defect", "of": {"defect": "As on S's site", "site": ["S", "4c", 0.304, 0.25, 0.2062]}, "method": {"name": "r²SCAN+rVV10 supercell at one k-point, searched from several starting structures in PBEsol, corrected for its size, and set against HSE06's band edges", "program": "VASP 6.6.1, with our DFT code for the band edges and the permittivity, and pydefect 0.10.1 for the correction"}, "notes": ["Only the nearest neighbours are listed, so longer bonds may be left out."], "caution": "Some of these results are doubtful; see the notes after them.", "values": {"host_band_gap_eV": 1.59, "stable_charges": [1, 0, -1], "transition_levels": [{"charges": "+1/0", "above_valence_band_eV": 0.68, "below_conduction_band_eV": 0.91}, {"charges": "0/-1", "above_valence_band_eV": 1.04, "below_conduction_band_eV": 0.55}], "formation_energy_with_fermi_level_at_valence_band_top_eV": {"+1": 0.46, "0": 1.14, "-1": 2.19}, "formation_energy_with_fermi_level_in_mid_gap_eV": 1.14, "growth_for_these_energies": {"favours_the_defect": "most", "chemical_potentials_from_elements_at_0_K_eV": {"As": -0.12, "S": -0.21}, "in_equilibrium_with": ["the phases into which the crystal would decompose, in its place", "solid As₂S₃ from the Materials Project", "solid As₄S₄ from the Materials Project"]}, "opposite_growth": {"chemical_potentials_from_elements_at_0_K_eV": {"As": -0.43, "S": 0.0}, "in_equilibrium_with": ["the phases into which the crystal would decompose, in its place", "elemental S", "solid As₂S₃ from the Materials Project"], "adds_to_formation_energy_eV": 0.52}, "unpaired_electrons": {"+1": 0, "0": 1, "-1": 0}, "capture_of_a_carrier": {"charge_before": -1, "captures": "hole", "zero_phonon_line_eV": 1.04, "relaxation_energy_eV": 0.32, "mean_phonon_energy_meV": 29, "huang_rhys_factor": 11.2, "classical_barrier_to_nonradiative_capture_eV": 0.41, "emission_peak_if_radiative_eV": 0.72, "emission_width_at_300_K_eV": 0.32}}, "structure": {"cell": {"a": 9.532, "b": 3.614, "c": 12.889}, "sites": [["Sc", "4c", 0.1503, 0.25, 0.0364], ["As", "4c", 0.0607, 0.25, 0.639], ["S", "4c", 0.1624, 0.25, 0.478], ["S", "4c", 0.304, 0.25, 0.2062], ["S", "4c", 0.4926, 0.25, 0.6183]], "relaxed_in": "r²SCAN+rVV10", "starting_structure": "a calculated one from the Alexandria database"}, "ground_state": {"method": "r²SCAN+rVV10", "program": "our DFT code", "energy_above_hull_meV_per_atom": 48, "magnetic_order": "none"}, "notes_on_the_results": {"notes": ["Charges from +1 to −1 were calculated, in a supercell of 60 atoms whose images lie 9.5 Å apart. There, at one mean-value k-point, away from Γ, VASP relaxed eleven defect structures with PBEsol, and then, with r²SCAN+rVV10, the best at each charge that the defect held. A relaxation stops, often at its first step in the second functional, once it is predicted to gain under 4 meV more in the first or 8 meV in the second, and that gain is counted. One that runs out of steps may have up to 50 meV left. The size correction (after Kumagai and Oba) uses a static permittivity of 14 to 21 by axis. Of three sites it is on the one that is lowest at a charge of −1, by 0.14 and 1.18 eV in PBEsol. Its other charges were started only there, and on another site its levels may differ.", "Aligned by the mean electrostatic potential, HSE06's valence-band top lies 0.30 eV below r²SCAN+rVV10's, and its conduction-band bottom 0.26 eV above r²SCAN+rVV10's, whose gap is 1.03 eV with the supercell's settings. Unless it is said below, a deep level stays put while those edges move, so its depth changes by that edge's shift.", "At a charge of −1, it has 2 As at 2.49 Å and 1 Sc at 2.68 Å, where S had 2 As at 2.38 Å and 1 Sc at 2.63 Å, and lies 0.4 Å off the site. At a charge of 0, with one unpaired electron and 54% of the atoms' spin on one As, it has 2 As at 2.53 Å and 1 Sc at 2.94 Å, where S had 2 As at 2.38 Å and 1 Sc at 2.63 Å, and lies 0.3 Å off the site. At a charge of +1, it has 1 S at 2.36 Å and 2 As at 2.51 to 2.85 Å, where S had 2 As at 2.38 Å and 1 Sc at 2.63 Å (of which 1 Sc is now 2.97 Å away), and lies 0.8 Å off the site.", "These energies put the crystal 48 meV per atom above its competing phases of other formulas, so it is taken as level with them, which narrows the chemical potentials' range or fixes them.", "At a charge of −1 the defect can capture a hole from the valence-band top, which frees 1.04 eV. The atoms then move, by 3.1 amu^½ Å in mass-weighted distance, and give 0.32 eV to phonons, so the emission peaks at 0.72 eV. Of that relaxation, 0.10 eV is the correction for the cell's size, mostly for the ions' polarisation beyond it. The motion and its forces are only those within the cell. By the forces that set off that motion, the phonons' mean energy is 29 meV, and so the Huang–Rhys factor is 11. That makes the band 0.23 eV wide at half its height in the cold, and 0.32 eV at 300 K. The two states' parabolas cross 0.41 eV up, which is the classical barrier to capture without light. Any error in HSE06's gap passes into these energies. Stiff modes rule the phonons' mean energy, so the Huang–Rhys factor is a lower bound. In our tests in GaN, this method's emission peaks were 0.15 to 0.9 eV too low.", "The remaining notes are on the crystal's structure and ground state.", "At its size, the gap in r²SCAN+rVV10 is typically 20 to 40% too narrow, by our tests, and can be under half the real one."], "on_the_method": {"known_error": "This sort of defect wasn't checked systematically, but donors' levels deeper than 0.1 eV were 0.4 eV from measured ones on average, and anion vacancies' 0.6 eV; formation energies were 0.5 eV off for Schottky and Frenkel pairs, nearly all in halides, and a like calculation of neutral oxygen vacancies was 0.8 eV off."}}, "run_times": {"this_property": ["Our DFT code, r²SCAN single point, 2 runs (20 atoms): 14 s (20 k-points) and 29 s (84 k-points) on 4 vCPUs (AMD EPYC).", "Our DFT code, r²SCAN single point with band energies (20 atoms, 20 k-points, bands at 66 k-points): 11 s on 16 vCPUs (AMD EPYC).", "Our DFT code, r²SCAN single point with band energies, 5 runs (20 atoms): from 13 s (20 k-points, bands at 5 k-points) to 19 s (20 k-points, bands at 14 k-points) on 4 vCPUs (AMD EPYC), summing to 83 s.", "Our DFT code, HSE06 single point with band energies (20 atoms, 48 k-points, bands at 2 k-points): 2.0 min on 32 vCPUs (AMD EPYC).", "Our DFT code, r²SCAN DFPT Γ-point phonons, permittivity and Born charges with their ground state (20 atoms, 60 k-points, further k-points of its own for the field's response): 2.6 min on 16 vCPUs (AMD EPYC).", "pydefect, finite-size charge corrections, 11 runs: 2 to 3 s each on 4 vCPUs (Intel Xeon), summing to 26 s.", "Its runs, timed or not, include those on the perfect crystal, and any on an element, but not those behind its hull of competing phases."]}}